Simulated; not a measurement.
{"property": "core-level binding energies and their shifts (XPS)", "surface": "Si(100)-(2×1), with one Cl on each dimer atom", "species": "Si2H6 (disilane), after a reaction on the surface. It is split into ClH3Si (with Cl from the slab, with no bond to the surface) and SiH3 (bonded to the surface's Si). Within the adsorbate 1 Si–Si bond opened. Within the slab 1 Si–Cl bond opened.", "structure_from": "r²SCAN+rVV10 in our DFT code relaxed it, after a search with a learned potential. That search was for the whole adsorbate and met this product on the way, so other products may lie lower, and the barrier to it wasn't calculated. In that functional it lies at -0.49 eV from the clean slab and the free adsorbate.", "series": ["Core levels of the products of the adsorption of Si2H6 on the Cl-ended (100) faces of Si and Ge, changing the share of Ge", "Core levels of the products of the adsorption of Si2H6 on Si(100), changing how the surface is ended"], "slab": "The slab was cut from the bulk crystal, with 7 atomic layers and an H-capped back. The lowest 2 layers and their H are held. Here its cell has 58 Si, 22 H and 8 Cl in all, on 1.18 nm², which makes 0.85 of the added species per nm².", "definition": "A binding energy is the energy that takes one electron out of that atom's core shell, with the other electrons relaxed and the nuclei held, as in the main line of an X-ray photoelectron spectrum (XPS). It counts from the clean face's vacuum level, with the substrate's own lines held where they are on the clean face, as spectra are aligned in practice. A measured spectrum counts from the sample's Fermi level, and so lies several eV lower, so it's the distances between the lines here, the substrate's included, that compare with one. A shift is this line less the other, so that a positive one is a higher binding energy. Its initial-state part is the change in the depth of the shell's Kohn–Sham level without a hole, and its final-state part is the rest, which is negative where the hole is better screened. Satellites, multiplets and vibrations are left out.", "method": "Plane-wave PAW DFT in VASP 6.6.1, in r²SCAN, HSE06 and PBEsol, all on that one structure, with a cutoff of 450 eV, real-space projectors, Gaussian smearing of 0.05 eV, a shifted 2×2 mesh, and the Coulomb kernel cut off across the vacuum. The PAW files are Si_GW, H and Cl_GW. Each energy is the difference of two self-consistent total energies, with and without the hole (ΔSCF). The hole is spherical and has no spin, and the rest of the core is frozen. The runs have no spin. The electron leaves the slab. Our own classical correction turns the thin slab, with a hole in every cell, into a thick solid with one hole. It treats the hole as a charge in a layered dielectric (after Komsa and Pasquarello, Phys. Rev. Lett. 110, 095505, 2013), whose permittivity is the slab's own answer to a field in r²SCAN. With a hole the bands' fillings are held, with few or no empty bands, so VASP's warnings of too few bands and of their order are expected. The energy is minimised until a step gains under 3 meV, or for at most 16 steps (twice, if those still gain over 30), in PBEsol from the ground state's orbitals, and then in each other functional from the last one's. That aims at the state which grows out of the ground state, though where the hole pulls an empty level down, electrons can drift into it. HSE06 took one point of that mesh, plus r²SCAN's change from there to the whole mesh. Charges are Bader's, from critic2, and count the hole's own. They're only a rough guide to a shift, since a hole makes its atom's basin swell, and the border between two atoms of one element moves easily. So a species' gain of Bader electrons overstates what the hole draws from the slab, most of all where its atom is bonded to the surface. A bond here is a distance within about 0.4 Å of the sum of two covalent radii. For H that is 0.3 Å, so a line's fragment may be named without an H that bridges to the surface.", "scale": "The calculation gives only differences, so each functional is made to match one measured line of each element, which no shift depends on: Si 2p3/2 at 107.1 eV in SiH4 gas (our estimate from the 107.3 eV that Ozaki et al., 2016 give for Si 2p, which we take for the doublet's centre); Cl 2p3/2 at 207.39 eV in HCl gas (as given by Beach, 1985).", "known_errors": "Our lab check was on bare and ended faces of Si, Ge, diamond and SiC, small organic molecules on Si and Ge, and bare III–V faces. r²SCAN missed 31 measured shifts between two lines of one element in one sample by 0.12 eV on average, or 25% of their mean size (HSE06 by 0.12 eV and PBEsol by 0.14 eV), and by 0.6 at most, and had the right sign in 24 of the 25 of 0.2 eV or more. It missed 6 distances between lines of unlike elements by 0.17 eV on average, or 0.06% (HSE06 by 0.16 eV and PBEsol by 0.24 eV), and by 0.3 at most. In a change of those from one species or surface to another it missed by 0.23 eV, or 25% of the changes' mean size. That met our own marks. It had no case like this one, with such a species on this sort of substrate, so these values' errors may be larger. On the molecules by which we chose the PAW files, r²SCAN's shifts differed on average from those of all-electron PySCF, whose whole core relaxes, by 0.18 eV for Si (7%; 6 molecules; 0.11 eV in the final-state part alone) and 0.09 eV for Cl (3%; 7 molecules; 0.03 eV in the final-state part alone). In tests on a few insulators and semiconductors, a line moved by 0.03 eV on average and 0.16 at most with the holes twice as far apart, at the same coverage (21 holes, in PBEsol); by 0.03 eV on average and 0.10 at most with a thicker slab (9 holes, in PBEsol); by 0.01 eV on average and 0.08 at most with a finer k-mesh (15 holes, in PBEsol); by 0.03 eV on average and 0.13 at most with a cutoff of 600 eV and exact projectors (9 holes, in r²SCAN). No shift of a surface species from a free molecule was checked against measurements, and such a one also has the error of the face's vacuum level. The lines are for this coverage, and include the field of the species in the other cells. In three PBEsol tests outside metals, a quarter of the coverage moved a line by 0.14 to 0.37 eV, or 14 to 27% of the species' change to the vacuum level. A line also depends on its structure: bonds 0.02 Å shorter moved one molecule's Hf 4f by 0.22 eV.", "substrate": {"about": "Its own lines are of a hole on one atom near the clean slab's middle, which is only 6 Å under its outermost atoms, moved by their initial-state shifts to the mean of that element's atoms there.", "binding_energy_eV": {"Si 2p3/2": {"r²SCAN": 104.93, "HSE06": 105.07, "PBEsol": 105.01}}, "standard_deviation_of_those_atoms'_levels_in_r²SCAN_eV": {"Si": 0.14}, "electronic_permittivity_in_the_slab's_middle_in_r²SCAN": 11.4, "change_of_the_vacuum_level_from_the_clean_face's_in_r²SCAN_eV": -0.03}, "lines": [{"line": "Si 2p3/2", "atom": "Si1", "which_is": "Si in SiH3, bonded to 3 H, and to Si of the surface", "atoms_like_it_with_itself": 1, "bond_lengths_ang": {"H": [1.48, 1.48, 1.48], "surface Si": [2.36]}, "height_over_the_clean_face's_outermost_heavy_atom_ang": 0.3, "binding_energy_eV": {"r²SCAN": 105.31, "HSE06": 105.38, "PBEsol": 105.27}, "shifts": [{"from": "the substrate's own line", "eV": {"r²SCAN": 0.38, "HSE06": 0.31, "PBEsol": 0.26}, "initial-state_part_in_r²SCAN_eV": -0.7, "final-state_part_in_r²SCAN_eV": 1.08}, {"from": "free Si2H6's Si bonded to 3 H and Si", "eV": {"r²SCAN": -1.27, "HSE06": -1.22, "PBEsol": -1.35}, "initial-state_part_in_r²SCAN_eV": 0.73, "final-state_part_in_r²SCAN_eV": -2.0}], "in_r²SCAN": {"bader_charge_without_and_with_the_hole_e": [2.13, 0.86], "species'_gain_of_bader_electrons_with_the_hole": 1.04, "correction_for_the_hole's_images_already_included_eV": 2.83}}, {"line": "Si 2p3/2", "atom": "Si2", "which_is": "Si in SiH3, bonded to 3 H, and to Cl of the surface", "atoms_like_it_with_itself": 1, "bond_lengths_ang": {"H": [1.48, 1.48, 1.48], "surface Cl": [2.05]}, "height_over_the_clean_face's_outermost_heavy_atom_ang": 2.6, "binding_energy_eV": {"r²SCAN": 106.79, "HSE06": 106.83, "PBEsol": 106.67}, "shifts": [{"from": "the substrate's own line", "eV": {"r²SCAN": 1.86, "HSE06": 1.76, "PBEsol": 1.66}, "initial-state_part_in_r²SCAN_eV": -0.25, "final-state_part_in_r²SCAN_eV": 2.11}, {"from": "free Si2H6's Si bonded to 3 H and Si", "eV": {"r²SCAN": 0.21, "HSE06": 0.23, "PBEsol": 0.05}, "initial-state_part_in_r²SCAN_eV": 1.18, "final-state_part_in_r²SCAN_eV": -0.97}], "in_r²SCAN": {"bader_charge_without_and_with_the_hole_e": [2.68, 1.87], "species'_gain_of_bader_electrons_with_the_hole": 0.58, "correction_for_the_hole's_images_already_included_eV": 3.42}}, {"line": "Si 2p3/2", "atom": "Si3", "which_is": "surface Si bonded to 3 Si, and to Si of the species", "atoms_like_it_with_itself": 1, "bond_lengths_ang": {"Si": [2.37, 2.37, 2.42], "species Si": [2.36]}, "height_over_the_clean_face's_outermost_heavy_atom_ang": -1.8, "binding_energy_eV": {"r²SCAN": 104.91, "HSE06": 105.06, "PBEsol": 105.0}, "shifts": [{"from": "the substrate's own line", "eV": {"r²SCAN": -0.01, "HSE06": -0.01, "PBEsol": -0.01}, "initial-state_part_in_r²SCAN_eV": -0.12, "final-state_part_in_r²SCAN_eV": 0.11}], "in_r²SCAN": {"bader_charge_without_and_with_the_hole_e": [-0.03, -1.44], "correction_for_the_hole's_images_already_included_eV": 2.59}}, {"line": "Cl 2p3/2", "atom": "Cl4", "which_is": "surface Cl bonded to Si of the species", "atoms_like_it_with_itself": 1, "bond_lengths_ang": {"species Si": [2.05]}, "height_over_the_clean_face's_outermost_heavy_atom_ang": 3.6, "binding_energy_eV": {"r²SCAN": 205.18, "HSE06": 205.17, "PBEsol": 205.14}, "in_r²SCAN": {"bader_charge_without_and_with_the_hole_e": [-0.77, 0.04], "correction_for_the_hole's_images_already_included_eV": 3.55}}], "agreement_of_the_functionals": {"shifts_whose_sign_they_agree_on": 3, "shifts_whose_sign_they_disagree_on": 0, "other_shifts_within_0.1_eV_of_zero_in_one_or_more": 2, "their_mean_span": "0.13 eV, or 17% of the shifts' mean size"}, "clean_face's_top_atoms'_binding_energies_in_r²SCAN_eV": ["Cl bonded to Si, 0.0 Å deep: 204.56", "Si bonded to Cl and 3 Si, 1.9 Å deep: 105.80", "Si bonded to 4 Si, 3.2 Å deep: 104.85"], "structure": {"about": "In Å, with z along the outward normal. The atoms with lines are numbered, and the rest of the species and the slab's nearest atoms follow.", "cell_ang": [[10.872, 0.0, 0.0], [0.0, 10.872, 0.0], [0.0, 0.0, 25.0]], "atoms": ["Si1 0.00 0.00 0.00", "Si2 -3.15 0.21 2.30", "Si3 -0.82 0.46 -2.16", "Cl4 -2.60 -1.53 3.24", "H -2.33 1.31 2.84", "H -2.89 0.04 0.85", "H -4.59 0.45 2.54", "H -0.34 1.15 0.88", "H 1.47 -0.12 -0.12", "H -0.57 -1.26 0.53", "Si -1.75 -1.31 -3.43", "Si 0.93 1.39 -3.45", "Si -2.53 2.17 -2.25", "Cl 2.43 -2.89 -0.30", "Cl -3.11 2.81 -0.36", "Cl 2.39 2.78 -0.31", "Cl -3.11 -2.79 -0.31", "Cl -5.84 -0.04 -0.34", "Si -3.04 -0.04 -4.93"]}, "run_times": ["the ground state of a slab in VASP, in PBEsol and then r²SCAN, with its answer to a field (88 atoms): 608 s on 16 vCPUs (AMD EPYC).", "the ground state of a slab in VASP, in PBEsol and then r²SCAN and then HSE06 (88 atoms): 928 s on 16 vCPUs (AMD EPYC).", "a core hole of a slab in VASP, in PBEsol and then r²SCAN, 4 runs (88 atoms): 249 to 551 s each on 16 vCPUs (AMD EPYC, Intel Xeon).", "a core hole of a slab in VASP, in PBEsol and then r²SCAN and then HSE06, 4 runs (88 atoms): 379 to 478 s each on 16 vCPUs (AMD EPYC, Intel Xeon)."]}